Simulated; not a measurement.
{"formula": "NdScO3", "space_group": "Pnma", "property": "the elastic constants, and the bulk, shear and Young's moduli", "method": {"name": "small strains, starting from the crystal as relaxed in r²SCAN", "program": "VASP 6.6.1", "run_in": "r²SCAN", "as_run": ["VASP strained the relaxed crystal, in r²SCAN."], "in_general": "The cell is strained slightly along each independent direction, its atoms are relaxed, and the elastic constants are read from the stresses, in the ground state's own method and magnetic order. The moduli are Hill's means for a dense polycrystal at 0 K. They say how a perfect crystal gives at first, and nothing of when it yields or breaks. Our DFT code, VASP or ABINIT gives the forces and stresses, and our own scripts fit the constants to them. Outside our DFT code they also relax the atoms, and they correct VASP's stress for its cutoff.", "caveats": ["Our PAW files hold the 4f electrons of Nd in the core, as those of a trivalent ion, so its 4f moments and levels are left out unless a method treats that shell by name."]}, "notes": ["VASP strained the relaxed crystal, in r²SCAN."], "values": {"bulk_modulus_in_GPa": 174, "shear_modulus_in_GPa": 89, "Young's_modulus_in_GPa": 227}, "structure": {"cell": {"a": 5.794, "b": 8.018, "c": 5.579}, "sites": [["Nd", "4c", 0.0557, 0.25, 0.4846], ["Sc", "4a", 0, 0, 0], ["O", "4c", 0.4603, 0.25, 0.6082], ["O", "8d", 0.2003, 0.5572, 0.6992]], "relaxed_in": "r²SCAN", "starting_structure": "a measured one from the Crystallography Open Database"}, "notes_on_the_results": {"notes": ["Elastic constants in GPa (atoms relaxed under strains of about 1%, x along a and y in the plane of a and b): C₁₁ = 288, C₁₂ = 116, C₁₃ = 130, C₂₂ = 266, C₂₃ = 115, C₃₃ = 294, C₄₄ = 90.3, C₅₅ = 86.0, C₆₆ = 107.", "A polycrystal, by Hill's mean: bulk modulus 174 GPa, shear modulus 88.6 GPa, Young's modulus 227 GPa, Poisson's ratio 0.28."]}, "run_times": {"this_calculation": ["The learned potential PET-OMat, finite-difference Hessian to precondition DFT's relaxation, 7 runs (20 atoms): 10 to 14 s each on 4 vCPUs (AMD EPYC), summing to 89 s.", "VASP, r²SCAN relaxation in a fixed cell for the elastic constants, 7 runs (20 atoms, 72 k-points): from 6.0 min (2 steps) to 12 min (3 steps) on 16 vCPUs, summing to 61 min.", "Together these used 16 vCPU-hours."]}}